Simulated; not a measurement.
{"formula": "FeSn2F11", "space_group": "Ibam", "property": "relaxed structure and formation energy", "method": {"name": "r²SCAN+U (U = 2.5 eV on Fe)", "program": "dft", "known_error": "On oxides and halides with a U in our tests, it missed measured formation enthalpies by 0.03 eV per atom and volumes by 1% on average. Its competing phases and elements may have used one too. Put on one zero, their energies agreed within 0.13 meV per atom in nine of ten, but about one magnetic run in fifty ended in another state."}, "notes": ["A learned potential took the relaxation's first steps, and DFT finished it. No distortion of lower symmetry was looked for, except any that an order of spins or orbitals brings, so the crystal may be unstable against one.", "The values with spin–orbit coupling rest on a further run, with no atom moved and the spins started along c. All the others leave it out.", "The hull is built from a list of measured and predicted phases of these elements, in the same method. Most of those were relaxed by a learned potential and then loosely by DFT, which in a few left the potential's cell as it was.", "The energies of the metals with a U, and of O₂, F₂ and Cl₂, each have a shift that is fitted to measured formation enthalpies.", "In our tests on fluorides of Cr and Co, the method favoured the metal's higher valence by about 0.2 eV per metal atom, which bears on the energy above the hull.", "A label such as F1 counts that element's sites, in the structure's order.", "The formation energy is relative to Fe's fitted energy, grey Sn and F₂'s fitted energy.", "Our list of phases has no other structure of this formula, so none was compared.", "In our tests on five chlorides and bromides, the gap in r²SCAN with a U was up to 1.5 eV too narrow. We have tested no fluoride, whose gap may be several eV too narrow.", "r²SCAN+U can choose the wrong magnetic order, or give one to a crystal that really has none."], "structure": {"cell": {"a": 7.634, "b": 9.463, "c": 10.013}, "sites": [["Fe", "4a", 0, 0, 0.25], ["Sn", "8j", 0.1278, 0.3105, 0], ["F", "4d", 0.5, 0, 0], ["F", "8j", 0.136, 0.7133, 0], ["F", "16k", 0.0819, 0.143, 0.1303], ["F", "16k", 0.2366, 0.4026, 0.1539]], "relaxed_in": "r²SCAN+U (U = 2.5 eV on Fe)", "before_relaxation": {"source": "a calculated one from the Alexandria database", "space_group": "Ibam", "cell": {"a": 7.796, "b": 9.624, "c": 10.184}, "sites": [["Fe", "4a", 0, 0, 0.25], ["Sn", "8j", 0.1254, 0.3093, 0], ["F", "4d", 0.5, 0, 0], ["F", "8j", 0.1364, 0.7135, 0], ["F", "16k", 0.0806, 0.1379, 0.129], ["F", "16k", 0.2282, 0.3969, 0.1565]]}}, "values": {"formation_energy_eV_per_atom": -2.54, "energy_above_hull_meV_per_atom": 99, "band_gap_eV": 3.13, "gap_is_direct": true, "least_direct_gap_eV": 3.13, "density_g_per_cm3": 4.61, "volume_Å3_per_atom": 12.92, "magnetic_order": "antiferromagnetic", "kind_of_order_is_decided_in_this_method": true, "net_moment_μB_per_formula_unit": 0.0, "formation_energy_with_spin_orbit_eV_per_atom": -2.536, "band_gap_with_spin_orbit_eV": 3.12, "dimensions_of_bonding": 3, "is_polar": false, "nearest_neighbours_Å": {"Fe–F": 1.91, "Sn–F": 1.95}, "neighbours": {"Fe": "8 F (4 at 1.91 and 4 at 2.41 Å)", "Sn": "7 F at 1.95 to 2.08 Å", "F1": "2 Sn at 2.04 Å (180° apart)", "F2": "2 Sn at 2.02 and 2.03 Å (159° apart)", "F3": "1 Fe at 1.91 Å and 1 Sn at 2.08 Å (Fe–F–Sn 170°)", "F4": "1 Sn at 1.95 Å and 1 Fe at 2.41 Å (Sn–F–Fe 147°)"}, "shortest_distances_of_other_pairs_Å": {"Fe–Sn": 3.98, "Sn–Sn": 3.99}, "lowest_mixture_of_other_formulas": [{"formula": "SnF4", "space_group": "I4/mmm", "share_of_atoms": 0.714, "formation_energy_eV_per_atom": -2.639, "structure_is_from": "the Materials Project"}, {"formula": "FeF3", "space_group": "R-3c", "share_of_atoms": 0.286, "formation_energy_eV_per_atom": -2.638, "structure_is_from": "the Materials Project"}], "energy_above_that_mixture_meV_per_atom": 99}, "notes_on_the_results": {"notes": ["Through its 8 F, Fe shares corners with 8 Sn. Through its 7 F, Sn shares corners with 4 Fe and 3 Sn.", "Occupations of the d shells' natural orbitals, out of 1 for each spin, with U = 2.5 eV on Fe: Fe, majority 0.99 × 5 and minority 0.18, 0.11, 0.10 × 2, 0.09.", "The band gap is direct, at a point near k = (0.74, 0, 0). The conduction bands are as low at Γ, to within 0.01 eV. Here k is in the reciprocal axes of the conventional cell."]}, "run_times": {"relaxation_and_ground_state": ["The learned potential PET-OMat, first guess at the structure, which DFT may not use (28 atoms): 7 s on 4 vCPUs (AMD EPYC).", "r²SCAN+U single point, 5 runs (28 atoms, spin-polarised): from 17 s (3×3×3 k-mesh) to 34 s (3×3×3 k-mesh, light settings) on 4 vCPUs (AMD EPYC), summing to 2.0 min.", "r²SCAN+U single point, 7 runs (spin-polarised): from 12 s (56 atoms, 16 k-points, light settings) to 31 s (28 atoms, 108 k-points) on 16 vCPUs (AMD EPYC), summing to 2.1 min.", "r²SCAN+U relaxation (28 atoms, 3×3×3 k-mesh, spin-polarised, 7 steps): 18 s on 16 vCPUs (AMD EPYC).", "r²SCAN+U single point (28 atoms, 3×3×3 k-mesh, light settings): 23 s on 4 vCPUs (AMD EPYC).", "r²SCAN+U single point with band energies, 3 runs (28 atoms, spin-polarised): from 18 s (3×3×3 k-mesh, bands at 10 k-points) to 67 s (108 k-points, bands at 46 k-points) on 16 vCPUs (AMD EPYC), summing to 2.2 min.", "r²SCAN+U+SOC single point with band energies (28 atoms, 3×3×3 k-mesh, bands at 10 k-points): 2.7 min on 16 vCPUs (AMD EPYC).", "Together these used 2.1 vCPU-hours."]}}